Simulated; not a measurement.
{"formula": "La3Rh9P2", "space_group": "P-3m1", "property": "Bader charges", "method": {"name": "r²SCAN, with Bader's analysis of the density", "program": "our DFT code", "known_error": "In our tests on over 100 crystals, our DFT code's and VASP's mean charges of an element differed by 0.01 e in the median, and by about 0.3 e at most, in perchlorates, where our DFT code's match a calculation with all the electrons."}, "notes": ["A Bader charge is not an oxidation state: in a salt it's usually smaller, and in an alloy it also counts how the atoms share the space.", "Our own script averages the atoms' charges, and gives any maximum of the density on a bond between two like atoms of a non-metal or metalloid to those atoms.", "Electrons between the atoms, as in an electride, count as an atom's unless the density has a maximum there."], "caution": "The crystal's structure or ground state is in some doubt; see the notes after the results.", "structure": {"cell": {"a": 6.157, "c": 7.406}, "sites": [["La", "1a", 0, 0, 0], ["La", "2d", "1/3", "2/3", 0.337], ["Rh", "3e", 0.5, 0, 0], ["Rh", "6i", 0.1504, 0.8496, 0.655], ["P", "2d", "1/3", "2/3", 0.7972]], "relaxed_in": "r²SCAN", "starting_structure": "a calculated one from the Alexandria database"}, "values": {"mean_charges_e": {"La": 1.52, "Rh": -0.49, "P": -0.09}, "mean_basin_volumes_Å3": {"La": 18.8, "Rh": 18.1, "P": 12.1}}, "ground_state": {"method": "r²SCAN", "program": "our DFT code", "energy_above_hull_meV_per_atom": 12, "magnetic_order": "ferromagnetic", "kind_of_order_is_decided_in_this_method": false}, "notes_on_the_results": {"notes": ["The remaining notes are on the crystal's structure and ground state.", "The magnetic order is undecided, since the lowest states are too close to rank with confidence. DFT often gives a metal weak moments that the real one lacks, so this one's may not be real."]}, "run_times": {"this_property": ["Our DFT code, r²SCAN single point with Bader charges (14 atoms, 448 k-points, spin-polarised): 41 s on 16 vCPUs (AMD EPYC)."]}}